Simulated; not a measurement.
{"formula": "SrFe3Ge2", "space_group": "P6_3/mmc", "property": "orbital make-up of the electronic states", "method": {"name": "r²SCAN, with Löwdin's projections of the states", "program": "our DFT code", "known_error": "In our tests on 61 crystals, our DFT code and VASP agreed within 0.05 eV on a centre and 1 point on a share nine times in ten, but another choice of orbitals often changes a share by 10 to 60% of itself, and typically moves a centre by 0.1 eV, or by 0.3 for an early metal's d and 0.7 for a metal's p."}, "notes": ["Our DFT code projects the states on free atoms' orbitals, made orthogonal by Löwdin's method, and our own script averages over energy, so counts and shares are approximate.", "A shell's centre is the mean energy of the middle 80% of its filled states, over all its element's atoms, and its marks are the means around their 10% and 90% points. Its count includes its share of the bonds, so a formally empty shell has one too.", "Energies are from the Fermi level, and states are counted down to −12 eV, or −17 for Ge 4s and Ge 4p. A shell may have gaps between its marks, so its centre is a mean and needn't be a level. Weight in a distant band can pull a mark far out, and the centre too.", "Densities of states are of both spins, and are converged to about 5%, except beside narrow peaks and in dips. Those at the Fermi level are averaged over about 0.1 eV, so beside a steep edge they take in its tail.", "The rest of the states lies in shells that aren't named, such as most elements' outer s, or in no orbital, as between the atoms. Most metals' empty p shells aren't projected on, so their neighbours' counts and shares take in part of that weight.", "The empty d shell of Sr is projected on for the shares, and not for the counts.", "The d shell of Sr is wide enough to take in part of the neighbours' states, so its weight at the Fermi level can be too high.", "The remaining notes are on the crystal's structure and ground state.", "r²SCAN puts the magnetic metals Cr, Fe and Co too low in energy beside many of their compounds, so one that has been made can seem unstable, most of all where that element is among its competing phases.", "r²SCAN can give a metal moments that are too large, or that the real one lacks, and can choose the wrong order."], "caution": "The crystal's structure or ground state is in some doubt; see the notes after the results.", "structure": {"cell": {"a": 4.072, "c": 14.808}, "sites": [["Sr", "2b", 0, 0, 0.25], ["Fe", "2a", 0, 0, 0], ["Fe", "4f", "1/3", "2/3", 0.0641], ["Ge", "4f", "1/3", "2/3", 0.6007]], "relaxed_in": "r²SCAN", "starting_structure": "a calculated one from the Alexandria database"}, "values": {"filled_shells": {"Fe 3d": {"electrons_per_atom": 6.8, "centre_eV": -2.48, "lower_mark_eV": -4.5, "upper_mark_eV": -0.6}, "Ge 4s": {"electrons_per_atom": 1.6, "centre_eV": -9.01, "lower_mark_eV": -10.4, "upper_mark_eV": -4.5}, "Ge 4p": {"electrons_per_atom": 3.5, "centre_eV": -3.14, "lower_mark_eV": -5.2, "upper_mark_eV": -1.1}}, "states_at_the_fermi_level_per_eV_per_atom": 0.55, "mean_states_per_eV_per_atom_in_ranges_from_the_fermi_level": {"−1.5 to 0 eV": 0.72, "−0.3 to 0 eV": 0.74, "0 to 0.3 eV": 0.52, "0 to 1.5 eV": 0.57}, "shares_at_the_fermi_level_percent": {"Fe 3d": 67, "Ge 4p": 13, "Sr 4d": 11, "Ge 4s": 1, "the rest": 7}, "states_at_the_fermi_level_per_eV_per_atom_of_its_element": {"Sr 4d": 0.37, "Fe 3d": 0.74, "Ge 4s": 0.022, "Ge 4p": 0.22}}, "ground_state": {"method": "r²SCAN", "program": "our DFT code", "energy_above_hull_meV_per_atom": 61, "magnetic_order": "antiferromagnetic", "kind_of_order_is_decided_in_this_method": false}, "notes_on_the_results": {"notes": ["Within 1.5 eV of the Fermi level the density of states, per eV and atom and averaged over about 0.1 eV, is highest (1.15) at −0.35 eV. It stays above half of that from −0.68 to −0.03 eV. Within 1.5 eV of the Fermi level it is lowest (0.43) at −0.90 eV.", "The remaining notes are on the crystal's structure and ground state.", "The magnetic order is undecided, since the lowest states are too close to rank with confidence."]}, "run_times": {"this_property": ["Our DFT code, r²SCAN single point with density of states, 2 runs (12 atoms, 300 k-points, 1,805-point k-mesh for the density of states, spin-polarised): 58 to 63 s each on 16 vCPUs (AMD EPYC).", "Of these, the runs added for the analysis of the shells (methods run: r²SCAN) used 15 vCPU-minutes.", "Of these, the runs added for the analysis of the Fermi level (methods run: r²SCAN) used 17 vCPU-minutes.", "A calculation may also rest on runs that weren't added for it."]}}